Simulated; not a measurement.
{"formula": "LiCl", "space_group": "Fm-3m", "property": "the elastic constants, and the bulk, shear and Young's moduli, in HSE06", "method": {"name": "small strains in HSE06, starting from the crystal as relaxed in HSE06", "program": "dft", "run_in": "HSE06", "as_run": ["The DFT code strained the relaxed crystal in HSE06. Its stresses are corrected for a coarse k-mesh by runs of r²SCAN."], "in_general": "The crystal is relaxed in HSE06, with D3 dispersion if its ground state is in HSE06+D3 or has layers, chains or molecules, and strained slightly along each independent direction, in its magnetic order. Each cell's atoms are relaxed on a coarse k-mesh, and r²SCAN's change of stress on a fine one corrects for that, except in magnetic, correlated or nearly gapless insulators. The moduli are Hill's means at 0 K. The DFT code relaxes the crystal and each strained cell's atoms, and gives the stresses. Our own scripts combine them and fit the constants."}, "notes": ["The DFT code strained the relaxed crystal in HSE06. Its stresses are corrected for a coarse k-mesh by runs of r²SCAN."], "values": {"bulk_modulus_in_HSE06_in_GPa": 34, "shear_modulus_in_HSE06_in_GPa": 22, "Young's_modulus_in_HSE06_in_GPa": 54}, "structure": {"cell": {"a": 5.113}, "sites": [["Li", "4a", 0, 0, 0], ["Cl", "4b", 0.5, 0.5, 0.5]], "relaxed_in": "HSE06", "starting_structure": "a measured one from the Crystallography Open Database"}, "notes_on_the_results": {"notes": ["Elastic constants in GPa (atoms relaxed under strains of about 1%): C₁₁ = 55.9, C₁₂ = 22.6, C₄₄ = 26.8.", "A polycrystal, by Hill's mean: bulk modulus 33.7 GPa, shear modulus 22.1 GPa, Young's modulus 54.4 GPa, Poisson's ratio 0.23.", "Held at the hybrid's lattice and not its own, and with its atoms relaxed, r²SCAN gives a bulk modulus of 34.8 GPa and a shear modulus of 23.9 GPa."]}, "run_times": {"this_calculation": ["r²SCAN relaxation in a fixed cell for the elastic constants, 3 runs (2 atoms, 8×8×8 k-mesh, 1 step): 2 to 5 s each on 4 vCPUs (Intel Xeon), summing to 10 s.", "HSE06 relaxation in a fixed cell for the elastic constants, 2 runs (2 atoms, 5×5×5 k-mesh, 1 step): 3 s each on 16 vCPUs (Intel Xeon).", "r²SCAN single point for the elastic constants, 4 runs (2 atoms): from 2 s (5×5×5 k-mesh) to 5 s (8×8×8 k-mesh) on 4 vCPUs (Intel Xeon), summing to 12 s.", "Together these used 3.1 vCPU-minutes."]}}